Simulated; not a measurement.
{"formula": "Cu2CdSiTe2S2", "space_group": "Fmm2", "property": "point defect", "of": {"defect": "In on Cd's site"}, "method": {"name": "HSE06 supercell at one k-point, with the atoms held where r²SCAN left them after a search in PBEsol, and corrected for its size", "program": "VASP 6.6.1, with our DFT code for the band gap and the permittivities, and pydefect 0.10.1 for the correction"}, "notes": ["Charges from +1 to −1 were calculated, in a supercell of 48 atoms whose images lie 10.7 Å apart. There, at one mean-value k-point, away from Γ, VASP relaxed eleven defect structures with PBEsol, and then, with r²SCAN, the best at each charge that the defect held. A relaxation stops, often at its first step in the second functional, once it is predicted to gain under 4 meV more in the first or 8 meV in the second, and that gain is counted. One that runs out of steps may have up to 50 meV left. The size correction (after Kumagai and Oba) uses a static permittivity of 10.9 to 12.3 by axis.", "Only the nearest neighbours are listed, so longer bonds may be left out.", "The remaining notes are on the crystal's structure and ground state.", "r²SCAN puts Cu's and Ag's filled d levels too high, so such a compound's gap is typically 0.6 to 1.1 eV too narrow, and can close."], "caution": "Some of these results are doubtful; see the notes after them.", "values": {"host_band_gap_eV": 1.17, "stable_charges": [1, 0, -1], "transition_levels": [{"charges": "+1/0", "above_valence_band_eV": 0.71, "below_conduction_band_eV": 0.46}, {"charges": "0/-1", "above_valence_band_eV": 0.79, "below_conduction_band_eV": 0.38}]}, "structure": {"cell": {"a": 8.194, "b": 8.265, "c": 11.006}, "sites": [["Cu", "8b", 0.25, 0.25, 0], ["Cd", "4a", 0, 0, 0.2079], ["Si", "4a", 0, 0, 0.7114], ["Te", "8c", 0, 0.231, 0.859], ["S", "8d", 0.2143, 0, 0.5947]], "relaxed_in": "r²SCAN", "starting_structure": "a calculated one from the Open Quantum Materials Database"}, "ground_state": {"method": "r²SCAN", "program": "our DFT code", "energy_above_hull_meV_per_atom": 77, "magnetic_order": "none"}, "notes_on_the_results": {"notes": ["VASP then ran HSE06 on three of the defect's structures and on the perfect cell, with the atoms held. Those are the states that were stable in r²SCAN or might become so, and the hybrid hasn't tested any other charge. The valence-band top is the perfect cell's highest level, moved by r²SCAN's step from its k-point to the true top, and the gap of 1.2 eV is HSE06's by our DFT code. These values leave out spin–orbit coupling, which narrows the ground state's gap by 0.02 eV.", "As the Fermi level rises through the gap, the defect's charge goes from +1 to 0, then −1. (+1/0) lies 0.71 eV above the valence-band top and 0.46 eV below the conduction-band bottom. (0/−1) lies 0.79 eV above the valence-band top and 0.38 eV below the conduction-band bottom.", "Counting from the valence-band top, the study from r²SCAN's energies, in the same gap, has (+1/0) at 0.75 eV; (0/−1) at 0.87 eV.", "At a charge of +1, it has 2 S at 2.62 Å and 2 Te at 2.78 Å, where Cd had 2 S at 2.65 Å and 2 Te at 2.78 Å. At a charge of 0, with one unpaired electron and 41% of the atoms' spin on one In, it has 2 S at 2.73 Å and 2 Te at 2.88 Å, where Cd had 2 S at 2.65 Å and 2 Te at 2.78 Å, and lies 0.3 Å off the site. At a charge of −1, it has 2 S at 2.84 Å, 3 Te at 3.04 to 3.67 Å and 2 Cu at 3.09 to 3.16 Å, where Cd had 2 S at 2.65 Å and 2 Te at 2.78 Å, and lies 0.7 Å off the site.", "Not every starting structure settled in the search for a distortion that traps an electron at a charge of +1, so a lower state at a charge of 0 may have been missed.", "The charge 0 is stable by only 0.04 eV, which is within this method's error, so it may not be stable at all."], "on_the_method": {"known_error": "Twenty donors' levels were 0.13 eV from measured ones on average, but the eight deeper than 0.1 eV were 0.3 off and the worst 1.2."}}, "run_times": {"this_property": ["Our DFT code, r²SCAN single point (8 atoms, 4×4×4 k-mesh): 12 s on 4 vCPUs (AMD EPYC).", "Our DFT code, HSE06 single point with band energies (8 atoms, 75 k-points, bands at 1 k-point): 56 s on 16 vCPUs (AMD EPYC).", "Our DFT code, r²SCAN single point with band energies (8 atoms, 5×5×5 k-mesh, bands at 4 k-points): 17 s on 4 vCPUs (AMD EPYC).", "Our DFT code, r²SCAN DFPT Γ-point phonons, permittivity and Born charges with their ground state (8 atoms, 200 k-points, further k-points of its own for the field's response): 84 s on 16 vCPUs (AMD EPYC).", "pydefect, finite-size charge corrections, 12 runs: 2 s each on 4 vCPUs (AMD EPYC), summing to 24 s.", "Its runs, timed or not, include those on the perfect crystal, and the semilocal search for the defect's structures."]}}